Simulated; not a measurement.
{"formula": "V6RhAu", "space_group": "Pm-3", "property": "magnetic moments under pressure", "method": {"name": "r²SCAN, from cells of slightly less and more volume with the shape and atoms relaxed, at 0 K", "program": "dft", "known_error": "In our tests of r²SCAN on three strongly magnetic metals, the net moment's fall with pressure was within 12% of the measured one in two of them, but three times too small in YFe₂, and in 29 crystals whose d ln m/d ln V was 1 or more, another meta-GGA found no magnetic order in half, and typically differed by a factor of two in the rest."}, "notes": ["The values leave out spin–orbit coupling.", "The remaining notes are on the crystal's structure and ground state.", "r²SCAN can give a metal moments that are too large, or that the real one lacks, and can choose the wrong order."], "structure": {"cell": {"a": 4.805}, "sites": [["V", "6f", 0.2443, 0, 0.5], ["Rh", "1a", 0, 0, 0], ["Au", "1b", 0.5, 0.5, 0.5]], "relaxed_in": "r²SCAN", "starting_structure": "a calculated one, made by putting other elements into a structure from the Materials Project or the Crystallography Open Database and relaxing it with the learned potential PET-OMat"}, "values": {"log_moment_slope_with_log_volume": 6.43, "hydrostatic_bulk_modulus_GPa": 192}, "ground_state": {"method": "r²SCAN", "program": "dft", "energy_above_hull_meV_per_atom": 24, "magnetic_order": "antiferromagnetic"}, "notes_on_the_results": {"notes": ["With 2% less and more volume (steps of 0.02 in ln V), and the shape and atoms relaxed, in the same magnetic order, the pressure changes by +4.03 and −3.64 GPa, which is a bulk modulus of 192 GPa.", "The integral of the spin density's size, which is 0.50 μB per atom, changes by −13.04% when squeezed and by +12.67% when stretched, so d ln m/d ln V is 6.43."]}, "run_times": {"this_property": ["r²SCAN relaxation in a fixed cell, 7 runs (8 atoms, 768 k-points, spin-polarised): from 48 s (1 step) to 1.7 min (4 steps) on 16 vCPUs, summing to 8.8 min."]}}